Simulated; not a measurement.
{"formula": "Rh3Sn", "space_group": "P6_3/mmc", "property": "Mössbauer parameters", "of": {"nucleus": "119Sn"}, "method": {"name": "r²SCAN", "program": "dft", "known_error": "In our tests its isomer shifts missed 27 measured ones by 0.12 mm/s on average, and its splittings were typically a quarter off, and too large for tin(II)."}, "notes": ["The parameters are for atoms at rest. Velocities are for the γ ray of 23.87 keV. The splitting has the sign of eQVzz, for the excited level's tabulated quadrupole moment Q of −132 mb (Stone, IAEA, INDC(NDS)-0833, 2021).", "The isomer shift is against CaSnO₃ or SnO₂, from the density at the nucleus by a straight line that is fitted to the measured shifts of 27 sites. How well it ranks similar crystals hasn't been tested.", "Spin–orbit coupling is left out, which can move the gradients at and beside Sn. In our tests it moved some heavy elements' by next to nothing, and Bi's in Bi₂Se₃ by over half."], "caution": "The crystal's structure or ground state is in some doubt; see the notes after the results.", "values": {"sites": {"Sn": {"isomer_shift_mm_per_s": 1.31, "quadrupole_splitting_mm_per_s": 0.12, "Vzz_1e21_V_per_m2": -1.42, "asymmetry": 0, "Vzz_axis": "along c"}}}, "structure": {"cell": {"a": 5.593, "c": 4.463}, "sites": [["Rh", "6h", 0.8371, 0.6742, 0.25], ["Sn", "2c", "1/3", "2/3", 0.25]], "relaxed_in": "r²SCAN", "starting_structure": "a calculated one from the Materials Project"}, "ground_state": {"method": "r²SCAN", "program": "dft", "energy_above_hull_meV_per_atom": 21, "magnetic_order": "none"}, "notes_on_the_results": {"notes": ["By Löwdin's projections, Sn's valence shell holds 1.32 s and 2.68 p electrons, of which the p orbital along the axis of Vzz holds 0.91 electrons, and the two across it 0.88 each on average. These counts move charge from anions to cations, so they compare only between sites with like neighbours, and to about 0.03 electron. In our tests an imbalance of under 0.2 electron followed the gradient poorly. In a few test crystals an s electron was worth about +3.6 mm/s of shift, and a p electron −0.4.", "The remaining notes are on the crystal's structure and ground state.", "The crystal lies 21 meV per atom above another structure of this formula, one from our own calculations in space group I4/mmm."]}, "run_times": {"this_property": ["r²SCAN single point with electric field gradients (8 atoms, 4,050 k-points): 17 s on 16 vCPUs (Intel Xeon).", "r²SCAN single point with electric field gradients (8 atoms, 2,016 k-points): 45 s on 4 vCPUs (Intel Xeon).", "r²SCAN single point (8 atoms, 891 k-points): 22 s on 4 vCPUs (Intel Xeon).", "Together these used 9.0 vCPU-minutes."]}}